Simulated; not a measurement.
{"formula": "LiNi(SO4)F", "space_group": "P-1", "property": "dielectric response", "method": {"name": "r²SCAN+U (U = 2.4 eV on Ni) finite displacements for the vibrations and the Born charges, by forces and Berry phases, and HSE06 perturbation theory for the electronic permittivity, at 0 K, in its magnetic order", "program": "dft", "known_error": "In our tests of this method on magnetic insulators in which HSE06 gave a value, most of them with a U, the electronic permittivity was typically 5% from the measured one (12 crystals, whose mean errors reached 10%), and the static one typically 7% (15, many measured at room temperature, whose mean errors reached 21%)."}, "notes": ["Perturbation theory here doesn't take r²SCAN with spin, so the electronic permittivity is HSE06's, on the same structure.", "The indices and the reflectance, at normal incidence, hold well below the gap and above the vibrations, and the polarisability is by Clausius and Mossotti's relation. A single permittivity is a mean over directions, and the single index and the reflectance follow from the mean electronic permittivity. The principal indices are listed lowest first, and the birefringence is their spread.", "Tensors have x along a and y in the plane of a and b, and a Born tensor is that of the atom at its site's listed position, with a row for each direction of the field. An element's sites are numbered in the structure's order.", "The listed frequencies are harmonic, at Γ and transverse, with each degenerate set given once. Stability away from Γ wasn't calculated.", "The remaining notes are on the crystal's structure and ground state.", "In our tests on oxides of divalent Mn or Ni, the gap in r²SCAN with a U was mostly too narrow, by up to 1.8 eV.", "r²SCAN+U can choose the wrong magnetic order, or give one to a crystal that really has none."], "values": {"static_permittivity": 6.59, "electronic_permittivity": 2.58, "ionic_permittivity": 4.01, "refractive_index": 1.61, "principal_refractive_indices": [1.584, 1.614, 1.622], "birefringence": 0.038, "reflectance_below_the_gap": 0.054, "electronic_polarisability_Å3_per_formula_unit": 7.12, "static_permittivity_tensor": [[6.04, -0.3, -0.87], [-0.3, 6.19, 0.79], [-0.87, 0.79, 7.55]], "electronic_permittivity_tensor": [[2.58, -0.03, 0.03], [-0.03, 2.59, 0.05], [0.03, 0.05, 2.57]], "born_charges_e": [{"site": "Li", "mean": 1.13, "tensor": [[1.27, -0.02, -0.02], [-0.07, 1.07, -0.03], [-0.08, -0.03, 1.05]]}, {"site": "Ni1", "mean": 2.26, "tensor": [[2.51, 0, -0.19], [0.07, 1.93, -0.01], [0.18, 0.21, 2.36]]}, {"site": "Ni2", "mean": 2.26, "tensor": [[1.84, -0.15, -0.06], [-0.01, 2.71, 0.07], [0.1, 0.03, 2.23]]}, {"site": "S", "mean": 3.68, "tensor": [[3.67, -0.01, 0.57], [-0.27, 3.61, 0.17], [-0.17, -0.06, 3.76]]}, {"site": "O1", "mean": -1.49, "tensor": [[-2.19, 0, 0.44], [0.06, -1.05, -0.15], [0.57, -0.13, -1.23]]}, {"site": "O2", "mean": -1.49, "tensor": [[-1.04, 0.25, -0.21], [0.24, -1.81, 0.71], [-0.08, 0.74, -1.62]]}, {"site": "O3", "mean": -1.53, "tensor": [[-1.17, 0.12, -0.03], [0.27, -2.13, -0.7], [0.11, -0.66, -1.28]]}, {"site": "O4", "mean": -1.48, "tensor": [[-1.81, -0.28, -0.87], [-0.26, -1.03, -0.32], [-0.69, -0.27, -1.59]]}, {"site": "F", "mean": -1.09, "tensor": [[-0.9, 0.02, 0.24], [0.01, -0.98, 0.29], [0.21, 0.29, -1.38]]}], "infrared_active_frequencies_cm-1": [95, 140, 174, 190, 205, 217, 228, 238, 260, 286, 299, 339, 391, 462, 478, 496, 542, 613, 619, 644, 995, 1083, 1095, 1144], "permittivity_that_each_adds": [0.58, 0.05, 0.12, 0.12, 0.4, 0.68, 0.2, 0.01, 0.26, 0.1, 0.1, 0.4, 0.04, 0.01, 0.2, 0.02, 0.2, 0.05, 0.02, 0.02, 0.01, 0.15, 0.13, 0.14], "other_optical_frequencies_cm-1": [82, 133, 163, 208, 219, 226, 236, 250, 299, 363, 439, 458, 479, 535, 622, 633, 648, 1000, 1063, 1104, 1183], "highest_polar_longitudinal_frequency_cm-1": 1245}, "structure": {"cell": {"a": 5.122, "b": 5.377, "c": 7.135, "alpha": 106.87, "beta": 107.74, "gamma": 98.75}, "sites": [["Li", "2i", 0.2793, 0.6451, 0.2957], ["Ni", "1a", 0, 0, 0], ["Ni", "1b", 0, 0, 0.5], ["S", "2i", 0.3239, 0.6456, 0.7531], ["O", "2i", 0.0921, 0.6507, 0.8373], ["O", "2i", 0.2849, 0.7875, 0.6006], ["O", "2i", 0.3167, 0.3619, 0.6419], ["O", "2i", 0.3977, 0.2353, 0.0746], ["F", "2i", 0.1238, 0.917, 0.2583]], "relaxed_in": "r²SCAN+U (U = 2.4 eV on Ni)", "starting_structure": "a calculated one from the Open Quantum Materials Database"}, "ground_state": {"method": "r²SCAN+U", "program": "dft", "energy_above_hull_meV_per_atom": 1, "magnetic_order": "antiferromagnetic"}, "notes_on_the_results": {"notes": ["Of the 4.01 that the ions add to the mean permittivity, 0.68 comes from the vibration at 217 cm⁻¹ (kinetic energy 52% Ni, 27% O and 12% Li), 0.58 from that at 95 cm⁻¹ (65% O, 21% Ni and 10% Li) and 0.40 from that at 339 cm⁻¹ (56% Li, 25% Ni and 15% O). The polar vibrations' mean frequency, weighted by what each adds and taken over inverse squares, is 187 cm⁻¹.", "The lowest optical vibration's kinetic energy is 74% O, 13% S and 12% F, and the highest one's 56% O and 43% S.", "The structure's symmetry forbids piezoelectricity.", "For comparison, the crystal was relaxed again and calculated wholly in PBEsol, with a U of 6.2 eV on Ni. Its volume there is 0.7% larger. Its gap on the k-mesh is then 4.30 eV. That gives a mean electronic permittivity of 2.78 and a static one of 6.99, with the lowest vibration at 77 cm⁻¹. That relaxation, and any run in PBEsol with phonons or Berry phases, count in this record's times, but not in its values."]}, "run_times": {"this_property": ["r²SCAN+U finite-difference Γ-point phonons with their ground state (32 atoms, 30 k-points, spin-polarised): 11 min on 16 vCPUs (AMD EPYC).", "r²SCAN+U single point with Berry-phase polarisation, 49 runs (32 atoms, 60 k-points, spin-polarised): 15 to 51 s each on 16 vCPUs (AMD EPYC), summing to 31 min.", "HSE06 single point (32 atoms, 12 k-points, spin-polarised): 30 s on 16 vCPUs (AMD EPYC).", "HSE06 DFPT permittivity and Born charges with their ground state (32 atoms, 12 k-points, further k-points of its own for the field's response, spin-polarised): 4.6 min on 32 vCPUs (AMD EPYC).", "PBEsol+U single point, 2 runs (32 atoms, spin-polarised): 9 s (30 k-points) and 29 s (140 k-points) on 16 vCPUs (AMD EPYC).", "PBEsol+U relaxation (32 atoms, 30 k-points, spin-polarised, 6 steps): 26 s on 16 vCPUs (Intel Xeon).", "PBEsol+U single point with band energies, 3 runs (32 atoms, 140 k-points, spin-polarised): from 24 s (bands at 15 k-points) to 57 s (bands at 116 k-points) on 16 vCPUs (AMD EPYC), summing to 2.2 min.", "PBEsol+U DFPT Γ-point phonons, permittivity and Born charges with their ground state (32 atoms, 30 k-points, further k-points of its own for the field's response, spin-polarised): 1.9 min on 16 vCPUs (AMD EPYC).", "Together these used 15 vCPU-hours."]}}